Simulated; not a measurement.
{"formula": "Rb3LaF6", "space_group": "C2/m", "property": "electric field gradients and quadrupole couplings", "method": {"name": "r²SCAN", "program": "dft", "known_error": "In our tests on 74 crystals, 83 quadrupole couplings of various elements lay typically 10% from the measured ones, and within 25% four times in five, though small ones can be far off."}, "notes": ["The gradients are for atoms at rest. Vzz is the tensor's principal value of largest size. A coupling is the size of eQVzz/h, for the isotope's tabulated quadrupole moment Q (Stone, IAEA, INDC(NDS)-0833, 2021). A site's number counts its element's sites in the structure's order.", "The remaining notes are on the crystal's structure and ground state.", "The gap of a halide in r²SCAN is typically 25 to 35% too narrow, by our tests."], "structure": {"cell": {"a": 11.75, "b": 6.83, "c": 6.876, "beta": 124.61}, "sites": [["Rb", "2a", 0, 0, 0], ["Rb", "4i", 0.2479, 0, 0.7198], ["La", "2d", 0, 0.5, 0.5], ["F", "4i", 0.2792, 0, 0.1503], ["F", "8j", 0.0754, 0.2653, 0.3516]], "relaxed_in": "r²SCAN", "starting_structure": "a calculated one from the Alexandria database"}, "values": {"sites": {"Rb1": {"Vzz_1e21_V_per_m2": -2.92, "asymmetry": 0.07, "isotope": "87Rb", "quadrupole_coupling_size_MHz": 9.42, "highest_NQR_line_MHz": 4.71}, "Rb2": {"Vzz_1e21_V_per_m2": -3.87, "asymmetry": 0.76, "isotope": "87Rb", "quadrupole_coupling_size_MHz": 12.5, "highest_NQR_line_MHz": 6.82}, "La": {"Vzz_1e21_V_per_m2": -4.88, "asymmetry": 0.68, "Vzz_axis": "along a", "isotope": "139La", "quadrupole_coupling_size_MHz": 24.3, "highest_NQR_line_MHz": 4.95}, "F1": {"Vzz_1e21_V_per_m2": 0.42, "asymmetry": 0.32}, "F2": {"Vzz_1e21_V_per_m2": 0.63, "asymmetry": 0.47}}}, "ground_state": {"method": "r²SCAN", "program": "dft", "energy_above_hull_meV_per_atom": 55, "magnetic_order": "none"}, "notes_on_the_results": {"notes": ["The remaining notes are on the crystal's structure and ground state.", "Another structure of this formula, one from Alexandria in space group P2_1/c, lies 11 meV per atom below the crystal."]}, "run_times": {"this_property": ["r²SCAN single point with electric field gradients (10 atoms, 192 k-points): 13 s on 4 vCPUs (Intel Xeon)."]}}